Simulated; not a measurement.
{"formula": "VPd12Ga3", "space_group": "P4/mmm", "property": "Bader charges", "method": {"name": "r²SCAN, with Bader's analysis of the density", "program": "our DFT code", "known_error": "In our tests on over 100 crystals, our DFT code's and VASP's mean charges of an element differed by 0.01 e in the median, and by about 0.3 e at most, in perchlorates, where our DFT code's match a calculation with all the electrons."}, "notes": ["Sites are numbered by element in the order of the structure's list, and are given only where an element's atoms differ by 0.05 e or more.", "A Bader charge is not an oxidation state: in a salt it's usually smaller, and in an alloy it also counts how the atoms share the space.", "Our own script averages the atoms' charges, and gives any maximum of the density on a bond between two like atoms of a non-metal or metalloid to those atoms.", "The remaining notes are on the crystal's structure and ground state.", "r²SCAN can give a metal moments that are too large, or that the real one lacks, and can choose the wrong order."], "caution": "Some of these results are doubtful; see the notes after them.", "structure": {"cell": {"a": 3.875, "c": 15.566}, "sites": [["V", "1a", 0, 0, 0], ["Pd", "1c", 0.5, 0.5, 0], ["Pd", "1d", 0.5, 0.5, 0.5], ["Pd", "2h", 0.5, 0.5, 0.2477], ["Pd", "4i", 0, 0.5, 0.1222], ["Pd", "4i", 0, 0.5, 0.3743], ["Ga", "1b", 0, 0, 0.5], ["Ga", "2g", 0, 0, 0.2541]], "relaxed_in": "r²SCAN", "starting_structure": "a calculated one from the Alexandria database"}, "values": {"mean_charges_e": null}, "ground_state": {"method": "r²SCAN", "program": "our DFT code", "energy_above_hull_meV_per_atom": 31, "magnetic_order": "antiferromagnetic"}, "notes_on_the_results": {"notes": ["A run for this analysis departs from the ground state's: a moment differs by 1.42 μB. So one of the two isn't converged, or they are in different states. For that reason its figures, which follow, don't count as the crystal's values.", "Bader charges, in e, as each element's mean: V +1.32, Pd −0.28 and Ga +0.68.", "Where an element's atoms differ, their charges by site are: Pd1 −0.39, Pd2 −0.24, Pd3 −0.25, Pd4 −0.31 and Pd5 −0.25.", "The atoms' regions have mean volumes, in Å³, of: V 9.9, Pd 15.6 and Ga 12.0."]}, "run_times": {"this_property": ["Our DFT code, r²SCAN single point with Bader charges, 2 runs (32 atoms, 384 k-points, spin-polarised): 94 s to 3.5 min each on 16 vCPUs (AMD EPYC)."]}}